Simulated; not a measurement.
{"reaction": "Ga(NH2)(NMe2)2 → Ga(NMe2)2 + NH2", "what": "Loss of NH2 from amidobis(dimethylamido)gallium as a radical, in the gas", "ligands": {"NH2": "amido", "NMe2": "dimethylamido"}, "about": "Each species is calculated as one uncharged molecule in vacuum, in its lowest form found, whatever its form in a real solid, liquid or vapour. Molecules are chosen to fill series, and some have never been made.", "series": ["Loss of NH2 from M(NH2)(NMe2)2 as a radical, in the gas", "Loss of X from Ga(NMe2)2X as a radical, in the gas", "Loss of NH2 from Ga(NH2)Z2 as a radical, in the gas", "Loss of NH2 from Ga(NH2)ₙ(NMe2)₃₋ₙ as a radical, in the gas"], "method": {"program": "Our DFT code, in Gaussian basis sets, with all electrons and scalar relativity (X2C).", "structures": "Shapes, conformers and spins were searched with the learned potential OrbMol-v2. The lowest few of each spin were then relaxed in PBE0-D3(BJ), which also gave the harmonic vibrations. That used x2c-TZVPPall on C and H, and the energies' basis on other atoms.", "energies": "Single points on those structures, each with a search for lower electronic states, in x2c-TZVPPall (quadruple zeta from K on) with added diffuse functions, and with no counterpoise correction. Open shells are unrestricted, and so is a singlet where that lowers it. Each species has the spin that is lowest in ωB97M-V, which is the main method. ωB97M(2) is a double hybrid.", "CCSD(T)": "On restricted Hartree–Fock orbitals, in x2c-TZVPPall, plus MP2's change on going to x2c-QZVPPall with added diffuse functions. Hf to Hg instead have cc-pwCVTZ-PP and cc-pwCVQZ-PP, with core potentials. The valence is correlated, with any shells just under it, and the rest is frozen. It isn't extrapolated to a complete basis.", "ωB97M-V in PySCF": "A repeat in a second code, PySCF, on the same structures, in def2-TZVPPD, which has core potentials beyond Kr and otherwise no relativity.", "thermal_terms": "An ideal gas at 1 bar, of rigid rotors with PBE0-D3(BJ)'s unscaled harmonic vibrations. The entropy of modes under about 100 cm⁻¹ is damped by Grimme's formula. Only one conformer counts, so entropies and free energies of floppy molecules are rough. All the methods share these terms, and the spin–orbit shift.", "charges_and_bond_orders": "Intrinsic charges and spin populations come from our DFT code's own form of intrinsic atomic orbitals, and bond orders are Wiberg–Mayer indices in similar orbitals.", "spin_orbit_coupling": "Only degenerate radicals' first-order lowering is counted, from their PBE0 orbitals, or for a free atom from our DFT code's built-in PBE atom."}, "check_against_measurements": "This reaction counts as unchecked, as the check had too few cases like it. On 36 measured main-group bond enthalpies (nearly all to H, halogens or alkyls, and none of them to Ga or In), ωB97M-V is off by a mean of 10 kJ/mol (3.1%), and passes the marks that were set beforehand.", "check_of_the_search": "Of 139 random reactions that were searched again, with 2.5 times the effort and other random starts, 0 of 263 species and 2 of 32 saddles came out over 4 kJ/mol lower. The largest fall in a barrier was 41 kJ/mol (13%). The reaction enthalpies moved by a mean of 0.1 kJ/mol (0.04%). That leaves out 1 whose repeat hadn't ended.", "products_less_reactants": {"enthalpy_at_298_K_kJ_per_mol": {"ωB97M-V": 370.2, "PBE0-D3(BJ)": 355.6, "r²SCAN-D4": 340.6, "ωB97M(2)": 374.5, "CCSD(T)": 373.3, "ωB97M-V in PySCF": 375.1}, "agreement": "The 6 values agree on its sign. They span 34 kJ/mol, or 9% of ωB97M-V's.", "its_parts_kJ_per_mol": {"ωB97M-V electronic energy": 385.0, "spin–orbit shift": 0.0, "PBE0-D3(BJ) zero-point energy": -18.8, "heating to 298 K": 4.0}, "PBE0-D3(BJ)_entropy_at_298_K_J_per_mol_K": 161, "ωB97M-V_Gibbs_energy_at_1_bar_kJ_per_mol": {"298 K": 322, "500 K": 289, "700 K": 257}, "D3(BJ)_dispersion's_part_of_PBE0's_value_kJ_per_mol": 5.8}, "the_broken_bond_in_PBE0-D3(BJ)": {"ligand": "NH2", "distances_Å": {"Ga–N": 1.819}, "bond_order": 0.96, "relaxed_force_constant_N_per_m": 298, "ligand's_intrinsic_charge_e": -0.34, "ligand's_Bader_charge_e": -0.57, "electronic_energy_to_part_the_unrelaxed_fragments_kJ_per_mol": 378, "their_relaxation_afterwards_kJ_per_mol": {"the rest": -5, "the ligand": -4}}, "ceilings_on_the_rate": {"method": "A rough ceiling, as no path was searched: the equilibrium constant, times the rate at which the two products would rejoin if every collision of hard spheres 5 Å across did so, and at most kT/h. A barrier to rejoining, a change of spin or the need to line up makes the real rate lower, perhaps by powers of ten. It's the forward rate alone, in the high-pressure limit, so a small molecule at a reactor's pressure can be far slower, and a surface far faster. The rates aren't checked against measurements, and an error of 10 kJ/mol changes one 8-fold at 300 °C. The methods share their entropies, whose error can be tenfold too, and isn't in the spread.", "200 °C": {"log10_of_the_rate_per_s": {"ωB97M-V": -22.4, "PBE0-D3(BJ)": -20.8, "r²SCAN-D4": -19.1, "ωB97M(2)": -22.9, "CCSD(T)": -22.7}, "spread_across_methods_in_powers_of_ten": 3.7, "in_ωB97M-V": {"set_by": "the products' parting", "ΔH_kJ_per_mol": 369, "log10_of_the_prefactor_of_exp(−ΔH/RT)_per_s": 18.4}}, "300 °C": {"log10_of_the_rate_per_s": {"ωB97M-V": -15.3, "PBE0-D3(BJ)": -14.0, "r²SCAN-D4": -12.6, "ωB97M(2)": -15.7, "CCSD(T)": -15.6}, "spread_across_methods_in_powers_of_ten": 3.1, "in_ωB97M-V": {"set_by": "the products' parting", "ΔH_kJ_per_mol": 368, "log10_of_the_prefactor_of_exp(−ΔH/RT)_per_s": 18.3}}, "400 °C": {"log10_of_the_rate_per_s": {"ωB97M-V": -10.3, "PBE0-D3(BJ)": -9.2, "r²SCAN-D4": -8.0, "ωB97M(2)": -10.7, "CCSD(T)": -10.6}, "spread_across_methods_in_powers_of_ten": 2.6, "in_ωB97M-V": {"set_by": "the products' parting", "ΔH_kJ_per_mol": 367, "log10_of_the_prefactor_of_exp(−ΔH/RT)_per_s": 18.2}}}, "species": [{"species": "Ga(NH2)(NMe2)2", "name": "amidobis(dimethylamido)gallium", "formula": "C4H14GaN3", "spin": "singlet", "starts_relaxed": {"by the learned potential": 32, "by DFT, until clearly higher": 1}, "in_PBE0-D3(BJ)": {"bonds_to_the_centre": [{"ligand": "NH2", "count": 1, "distances_Å": {"Ga–N": 1.819}, "bond_order": 0.96, "relaxed_force_constant_N_per_m": 298, "ligand's_intrinsic_charge_e": -0.34}, {"ligand": "NMe2", "count": 2, "distances_Å": {"Ga–N": 1.813}, "bond_order": 0.92, "relaxed_force_constant_N_per_m": 366, "ligand's_intrinsic_charge_e": -0.32}], "angles_degrees": {"N–Ga–N": [118, 120, 122]}, "centre's_charge_e": {"intrinsic": 0.98, "Bader": 1.68}, "dipole_moment_D": 0.68, "highest_filled_level_eV": -5.73, "orbital_gap_eV": 5.33, "zero_point_energy_kJ_per_mol": 496.4, "entropy_at_298_K_J_per_mol_K": 462, "strongest_harmonic_infrared_bands_[cm⁻¹,km/mol]": [[310, 100], [1017, 193], [1249, 145], [2964, 445], [2992, 228]], "atoms_Å": "Ga 0.000 0.000 0.000; N -0.599 1.650 -0.476; H -1.585 1.851 -0.462; H -0.153 2.156 -1.222; C -0.811 -2.307 1.535; N -0.907 -0.894 1.291; C -1.871 -0.239 2.133; H -1.791 -2.798 1.435; H -0.137 -2.785 0.824; H -0.444 -2.528 2.548; H -1.902 0.833 1.932; H -1.629 -0.365 3.199; H -2.886 -0.640 1.985; C 2.064 -0.147 -1.967; N 1.522 -0.656 -0.736; C 2.351 -1.663 -0.132; H 1.405 0.605 -2.405; H 2.190 -0.944 -2.715; H 3.050 0.317 -1.821; H 1.958 -1.966 0.839; H 2.431 -2.564 -0.760; H 3.374 -1.294 0.031"}}, {"species": "Ga(NMe2)2", "name": "bis(dimethylamido)gallium", "formula": "C4H12GaN2", "spin": "doublet", "⟨S²⟩_in_ωB97M-V": 0.754, "starts_relaxed": {"by the learned potential": 32, "by DFT, until clearly higher": 1}, "in_PBE0-D3(BJ)": {"bonds_to_the_centre": [{"ligand": "NMe2", "count": 2, "distances_Å": {"Ga–N": 1.851}, "bond_order": 1.0, "relaxed_force_constant_N_per_m": 199, "ligand's_intrinsic_charge_e": -0.28}], "angles_degrees": {"N–Ga–N": [114]}, "centre's_charge_e": {"intrinsic": 0.55, "Bader": 1.01}, "centre's_intrinsic_spin_population": 0.69, "dipole_moment_D": 0.38, "highest_filled_level_eV": -5.34, "orbital_gap_eV": 2.82, "zero_point_energy_kJ_per_mol": 427.2, "entropy_at_298_K_J_per_mol_K": 428, "strongest_harmonic_infrared_bands_[cm⁻¹,km/mol]": [[991, 196], [1232, 86], [2969, 517], [3003, 172], [3102, 38]], "atoms_Å": "Ga 0.000 0.000 0.000; C 0.332 0.447 -2.834; N 0.897 0.568 -1.516; C 2.331 0.711 -1.534; H -0.748 0.298 -2.781; H 0.761 -0.392 -3.402; H 0.514 1.359 -3.420; H 2.622 1.650 -2.027; H 2.826 -0.107 -2.078; H 2.733 0.729 -0.520; C 1.252 1.977 1.678; N 0.726 0.638 1.579; C 0.385 0.077 2.859; H 0.572 2.654 2.215; H 1.431 2.398 0.688; H 2.207 1.980 2.223; H 1.279 -0.022 3.491; H -0.335 0.697 3.414; H -0.049 -0.918 2.743"}}, {"species": "NH2", "name": "aminyl radical", "formula": "H2N", "smiles": "[NH2]", "spin": "doublet", "⟨S²⟩_in_ωB97M-V": 0.753}], "run_times": ["search over shapes, conformers and spins, with the learned potential OrbMol-v2, 3 runs (3 to 22 atoms): 13 to 198 s each on 4 vCPUs (AMD EPYC).", "PBE0-D3(BJ) relaxations and vibrations, in our DFT code, 2 runs (19 to 22 atoms): 188 to 196 s each on 8 vCPUs (AMD EPYC).", "single points in four functionals, with PBE0's charges and bond orders, in our DFT code, 2 runs (19 to 22 atoms): 81 to 141 s each on 8 vCPUs (AMD EPYC).", "PBE0-D3(BJ) relaxations and vibrations, in our DFT code (3 atoms): 11 s on 4 vCPUs (AMD EPYC).", "single points in four functionals, with PBE0's charges and bond orders, in our DFT code (3 atoms): 13 s on 4 vCPUs (AMD EPYC).", "CCSD(T) in a triple-zeta basis, and MP2 in a quadruple-zeta one, in our DFT code, 2 runs (19 to 22 atoms): 349 to 1,063 s each on 32 vCPUs (AMD EPYC).", "CCSD(T) in a triple-zeta basis, and MP2 in a quadruple-zeta one, in our DFT code, in which at least one calculation stopped for want of memory (19 atoms): 67 s on 16 vCPUs (AMD EPYC).", "CCSD(T) in a triple-zeta basis, and MP2 in a quadruple-zeta one, in our DFT code (3 atoms): 6 s on 4 vCPUs (AMD EPYC).", "PBE0-D3(BJ) single points of the two unrelaxed fragments, in our DFT code (19 atoms): 7 s on 8 vCPUs (AMD EPYC)."]}